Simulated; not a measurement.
{"material": "amorphous SiO₂/largely crystalline HfO₂ with an oxide layer of 50% Sm and 50% Te", "family": "dipole layers between amorphous silica and largely crystalline hafnia", "design": {"dopant": "Sm", "codopant": "Te", "share": 50}, "added_cations_1e14_per_cm2": {"Sm": 3.63, "Te": 3.63}, "method": "Learned potentials made this structure. NEP89 quenched the two films, and PET-MAD relaxed them, and then, with every mass set to 25 u, melted the middle of the stack at 5000 K, held it at 3200 K for 4.5 ps, cooled it to 1400 K in 9 ps and then to 100 K, and relaxed it. r²SCAN in our DFT code at 500 eV (PAW, Γ point, dipole correction) then relaxed it for up to 12 steps, towards 0.12 eV/Å. Atoms tagged 0 stayed where the potentials put them, and those tagged 2 moved as one body. The undoped stacks' and crystalline oxides' values were calculated beforehand in our DFT code, with the same PAW files. A threshold shift is the vacuum step of a blank, which is the same stack with a layer of HfO₂, less this stack's. The learned potential is poor for open 4f shells, so it melted Y in place of Sm, and only the DFT relaxation tells the two apart. There Sm is trivalent, with its 4f electrons held in the core, so their levels are left out of the gap.", "check_against_measurements": "This method missed its check: for six elements, differences between mean shifts were 0.32 V off, where 0.25 was allowed and predicting no change gives 0.44. That supports a large change's direction, and not its size. The other quantities are unchecked. No measured shift was compared for Sm. No measured shift was compared for Te.", "limits": "There is no silicon channel, gate metal or fixed charge, and the layer was put at the interface by hand. The potentials have no explicit long-range electrostatics. PET-MAD's energies favour large dipoles more than r²SCAN's do, so it probably exaggerates differences between layers. The slab's free faces can set its gap. The melt's height is fixed by an assumed volume for each oxide, which the added thickness mostly repeats.", "note": "This is one small glass. Its step scatters from glass to glass by 0.6 to 1.2 V, depending on the layer, so only the mean of many is a prediction. A state's shares are as our DFT code divides it among the atoms, and another division would give other shares.", "caution": "Some of these results are doubtful; see the notes after them.", "zero_of_the_shifts": "The blank only adds HfO₂ to HfO₂, which should shift nothing, yet its vacuum step lies 0.26 ± 0.05 V from that of the stack with no layer, for an unknown cause. So the zero of these shifts is unsure by about that much, and those from the blank were mostly more negative than the measured ones.", "threshold_shift_of_all_cells_V": {"mean": -0.492, "standard_error": 0.078, "cells": 128, "mean_from_the_stack_with_no_layer": -0.228}, "r2SCAN": {"vacuum_step_hafnia_less_silica_eV": -1.391, "slab_gap_eV": 3.601, "highest_filled_state_shares": {"Si": 0.0, "O": 0.78, "Hf": 0.03, "Sm": 0.0, "Te": 0.18}, "lowest_empty_state_shares": {"Si": 0.01, "O": 0.44, "Hf": 0.03, "Sm": 0.05, "Te": 0.48}, "threshold_shift_V": -0.392, "largest_force_left_eV_per_angstrom": 0.066, "dopants": {"Sm": {"effective_coordination_number": 5.95, "oxygen_bond_angstrom": 2.386, "share_of_its_oxygens_on_Si": 0.5, "share_of_its_oxygens_on_Hf": 0.46}, "Te": {"effective_coordination_number": 3.88, "oxygen_bond_angstrom": 1.978, "share_of_its_oxygens_on_Si": 0.25, "share_of_its_oxygens_on_Hf": 0.56}}, "Si_O_Si_bridges": 41, "oxygens_on_one_Si": 14, "O_O_bonds": 0}, "structure_from_the_learned_potentials": {"cell_angstrom": [10.5, 10.5, 30.0], "elements": "Si Si Si O O Si O Si O O O O O Si O Si O Si O O O Si O O Si O O O O O Si Si Si O Si Si O Si O O O O Si O Si O O O O O Si Si O O O Si Si O O O Si O O Si O O O O O O O O O O Hf O Hf Hf Hf O O Hf O O O O O O Hf Hf O Hf Hf O O Hf Hf O O Hf Hf Hf O O O Hf O Hf O Hf Hf O O O O O Hf O O Hf O O O O O O O O O O Hf O O O O O Hf O O Hf O O O Hf O Sm O O O Te Te Sm O O O Sm O O O O Te O O O Sm Te", "tags": "0111111110000101010111011111001000110011111001111100000000010000100101112111222211211221122121221212212121112212111211221111212112112221212222211111111111111111111111", "positions_angstrom": [[6.223, 4.49, 6.711], [5.761, 4.442, 9.702], [8.171, 2.688, 10.555], [2.669, 4.725, 11.851], [8.938, 7.611, 13.264], [2.604, 5.14, 10.278], [1.266, 4.549, 9.556], [2.449, 5.65, 15.588], [4.457, 9.712, 12.707], [4.187, 0.811, 6.06], [7.568, 8.087, 6.162], [6.368, 3.982, 8.239], [7.666, 4.291, 5.963], [4.039, 9.417, 11.192], [9.73, 7.758, 7.643], [8.9, 0.643, 12.835], [4.166, 2.169, 8.255], [1.267, 1.409, 13.989], [9.373, 4.705, 7.898], [6.859, 0.067, 11.002], [5.417, 1.978, 16.86], [6.886, 1.802, 17.458], [4.89, 8.663, 6.516], [1.734, 2.547, 12.96], [9.104, 8.253, 11.791], [6.254, 5.878, 10.252], [7.752, 7.828, 10.972], [8.425, 2.02, 12.037], [3.679, 10.112, 8.354], [10.27, 10.38, 7.371], [7.456, 0.163, 9.518], [9.988, 9.17, 8.385], [6.169, 7.696, 6.971], [6.127, 0.39, 8.536], [6.387, 7.488, 10.157], [2.974, 3.636, 13.042], [9.416, 6.224, 5.614], [9.2, 7.764, 6.108], [9.413, 3.667, 10.2], [4.356, 2.821, 12.991], [5.237, 0.109, 14.776], [0.004, 7.756, 11.056], [1.422, 8.111, 10.294], [8.571, 9.499, 9.062], [10.389, 3.931, 8.91], [5.028, 8.248, 10.659], [8.278, 1.571, 9.398], [6.62, 3.332, 10.644], [2.315, 6.75, 10.06], [10.219, 1.014, 13.727], [9.216, 4.729, 6.267], [3.746, 9.859, 6.734], [6.428, 7.874, 8.595], [5.076, 3.48, 6.106], [2.205, 9.547, 6.193], [0.645, 10.102, 6.038], [0.906, 2.618, 6.368], [0.977, 9.071, 9.005], [0.717, 1.18, 5.566], [4.098, 4.602, 9.719], [3.995, 2.358, 6.634], [5.842, 6.102, 6.673], [2.51, 2.918, 6.242], [4.596, 0.791, 9.017], [4.278, 0.502, 10.593], [0.59, 2.769, 7.988], [10.373, 3.712, 5.691], [2.473, 9.045, 11.11], [10.183, 8.895, 5.342], [1.363, 1.985, 15.523], [7.693, 5.825, 16.788], [3.876, 6.405, 15.657], [9.889, 4.763, 22.835], [1.196, 8.65, 20.669], [7.982, 4.859, 18.606], [8.198, 8.769, 20.908], [1.14, 0.628, 23.128], [6.388, 8.537, 24.225], [2.884, 3.29, 24.228], [6.388, 10.011, 22.836], [4.698, 6.195, 21.015], [10.062, 2.343, 20.563], [6.388, 2.038, 22.643], [1.094, 0.89, 20.979], [3.26, 10.405, 16.491], [4.636, 1.994, 24.6], [1.138, 1.999, 24.6], [4.656, 0.883, 21.02], [6.183, 2.174, 20.661], [9.888, 3.292, 24.228], [2.89, 10.013, 22.842], [9.922, 7.381, 20.422], [6.385, 3.289, 24.227], [2.897, 5.932, 19.163], [1.138, 7.247, 24.601], [9.891, 8.541, 24.229], [5.598, 6.424, 16.685], [2.889, 2.041, 22.642], [9.846, 0.983, 19.035], [4.638, 0.627, 23.127], [4.636, 5.875, 23.121], [8.172, 10.127, 19.41], [6.391, 7.287, 22.638], [6.67, 1.174, 18.993], [8.134, 1.994, 24.599], [1.075, 10.141, 19.311], [6.688, 7.238, 14.925], [2.968, 2.114, 20.51], [8.139, 7.244, 24.594], [1.138, 5.88, 23.125], [6.429, 7.62, 20.355], [1.134, 4.441, 24.654], [5.144, 8.471, 16.79], [1.307, 3.394, 20.62], [6.793, 8.888, 18.821], [4.637, 4.435, 24.649], [1.241, 4.681, 18.94], [1.027, 6.095, 20.949], [9.894, 2.043, 22.644], [2.889, 8.539, 24.227], [7.846, 3.116, 17.49], [4.895, 4.644, 17.337], [8.164, 1.171, 21.003], [9.606, 3.964, 19.46], [8.136, 4.436, 24.65], [8.169, 6.212, 20.482], [9.891, 10.013, 22.841], [6.617, 3.913, 19.699], [2.028, 4.776, 16.914], [6.387, 4.76, 22.835], [2.851, 7.405, 20.499], [1.014, 2.654, 17.97], [4.64, 7.242, 24.594], [2.887, 7.29, 22.641], [9.899, 7.293, 22.642], [4.493, 8.53, 20.051], [8.137, 5.875, 23.123], [9.842, 8.87, 18.911], [2.885, 4.763, 22.839], [8.138, 0.625, 23.128], [4.64, 9.684, 24.652], [8.137, 9.685, 24.653], [1.14, 9.689, 24.658], [4.666, 4.809, 19.411], [7.653, 0.3, 13.801], [5.722, 1.071, 12.658], [2.802, 0.67, 19.035], [0.645, 10.334, 17.152], [6.093, 6.324, 18.77], [4.196, 9.673, 18.173], [8.49, 6.594, 14.938], [0.464, 7.944, 17.02], [3.21, 3.376, 18.884], [4.541, 3.4, 20.928], [2.752, 4.404, 14.496], [3.413, 2.878, 16.782], [2.477, 8.638, 18.405], [7.783, 0.497, 16.951], [9.331, 9.869, 11.925], [9.018, 8.146, 15.906], [3.649, 9.568, 14.761], [1.269, 6.747, 15.409], [10.456, 6.324, 18.533], [2.251, 0.117, 13.921], [7.037, 9.548, 15.569], [10.404, 1.583, 16.9]]}, "structure_after_r2SCAN": {"cell_angstrom": [10.5, 10.5, 30.0], "elements": "Si Si Si O O Si O Si O O O O O Si O Si O Si O O O Si O O Si O O O O O Si Si Si O Si Si O Si O O O O Si O Si O O O O O Si Si O O O Si Si O O O Si O O Si O O O O O O O O O O Hf O Hf Hf Hf O O Hf O O O O O O Hf Hf O Hf Hf O O Hf Hf O O Hf Hf Hf O O O Hf O Hf O Hf Hf O O O O O Hf O O Hf O O O O O O O O O O Hf O O O O O Hf O O Hf O O O Hf O Sm O O O Te Te Sm O O O Sm O O O O Te O O O Sm Te", "tags": "0111111110000101010111011111001000110011111001111100000000010000100101112111222211211221122121221212212121112212111211221111212112112221212222211111111111111111111111", "positions_angstrom": [[6.223, 4.49, 6.711], [5.751, 4.465, 9.688], [8.157, 2.71, 10.508], [2.739, 4.979, 11.793], [9.006, 7.763, 13.219], [2.616, 5.219, 10.196], [1.264, 4.57, 9.552], [2.536, 6.01, 15.416], [4.489, 9.765, 12.725], [4.187, 0.811, 6.06], [7.568, 8.087, 6.162], [6.368, 3.982, 8.239], [7.666, 4.291, 5.963], [4.075, 9.437, 11.216], [9.73, 7.758, 7.643], [8.983, 0.718, 12.785], [4.166, 2.169, 8.255], [1.338, 1.684, 13.858], [9.373, 4.705, 7.898], [6.892, 0.071, 10.98], [5.65, 2.343, 16.626], [7.061, 2.251, 17.354], [4.89, 8.663, 6.516], [1.746, 2.847, 12.834], [9.145, 8.336, 11.729], [6.259, 5.886, 10.259], [7.791, 7.841, 10.949], [8.406, 2.065, 11.996], [3.679, 10.112, 8.354], [10.27, 10.38, 7.371], [7.465, 0.175, 9.498], [9.988, 9.17, 8.385], [6.169, 7.696, 6.971], [6.127, 0.39, 8.536], [6.41, 7.5, 10.161], [3.014, 3.892, 12.976], [9.416, 6.224, 5.614], [9.2, 7.764, 6.108], [9.409, 3.681, 10.19], [4.381, 3.061, 12.965], [5.305, 0.317, 14.708], [0.041, 7.788, 11.036], [1.456, 8.139, 10.271], [8.571, 9.499, 9.062], [10.389, 3.931, 8.91], [5.07, 8.27, 10.693], [8.272, 1.592, 9.356], [6.597, 3.334, 10.628], [2.332, 6.808, 9.904], [10.336, 1.16, 13.586], [9.216, 4.729, 6.267], [3.746, 9.859, 6.734], [6.428, 7.874, 8.595], [5.076, 3.48, 6.106], [2.205, 9.547, 6.193], [0.645, 10.102, 6.038], [0.906, 2.618, 6.368], [0.977, 9.071, 9.005], [0.717, 1.18, 5.566], [4.094, 4.633, 9.646], [3.995, 2.358, 6.634], [5.842, 6.102, 6.673], [2.51, 2.918, 6.242], [4.596, 0.791, 9.017], [4.291, 0.521, 10.595], [0.59, 2.769, 7.988], [10.373, 3.712, 5.691], [2.514, 9.045, 11.114], [10.183, 8.895, 5.342], [1.409, 2.325, 15.365], [7.791, 6.239, 16.755], [3.99, 6.718, 15.457], [10.014, 5.282, 22.722], [1.323, 9.143, 20.567], [8.111, 5.323, 18.551], [8.259, 9.28, 20.769], [1.265, 1.148, 23.014], [6.514, 9.056, 24.111], [3.01, 3.809, 24.114], [6.514, 10.53, 22.722], [4.81, 6.696, 20.904], [10.183, 2.817, 20.459], [6.513, 2.557, 22.529], [1.219, 1.375, 20.862], [3.36, 10.857, 16.384], [4.762, 2.513, 24.487], [1.264, 2.518, 24.487], [4.778, 1.366, 20.907], [6.309, 2.646, 20.55], [10.014, 3.811, 24.114], [3.015, 10.532, 22.728], [10.058, 7.868, 20.31], [6.511, 3.808, 24.113], [3.014, 6.399, 19.06], [1.264, 7.766, 24.487], [10.017, 9.06, 24.116], [5.655, 6.776, 16.574], [3.014, 2.56, 22.528], [9.986, 1.467, 18.93], [4.763, 1.146, 23.013], [4.761, 6.394, 23.007], [8.301, 10.613, 19.26], [6.517, 7.806, 22.525], [6.753, 1.636, 18.876], [8.26, 2.513, 24.485], [1.192, 10.617, 19.196], [6.774, 7.508, 14.858], [3.089, 2.589, 20.392], [8.265, 7.763, 24.48], [1.263, 6.399, 23.011], [6.553, 8.108, 20.192], [1.26, 4.96, 24.54], [5.099, 8.781, 16.771], [1.435, 3.868, 20.494], [7.002, 9.308, 18.561], [4.762, 4.954, 24.535], [1.368, 5.122, 18.812], [1.168, 6.608, 20.852], [10.02, 2.562, 22.53], [3.014, 9.058, 24.114], [7.992, 3.572, 17.437], [5.024, 5.012, 17.256], [8.286, 1.671, 20.883], [9.754, 4.436, 19.359], [8.262, 4.955, 24.536], [8.295, 6.701, 20.376], [10.016, 10.532, 22.727], [6.745, 4.391, 19.64], [2.108, 5.261, 16.809], [6.513, 5.28, 22.722], [2.982, 7.888, 20.382], [1.142, 3.103, 17.801], [4.765, 7.761, 24.48], [3.012, 7.809, 22.527], [10.024, 7.812, 22.528], [4.648, 9.022, 19.911], [8.262, 6.394, 23.009], [9.97, 9.352, 18.824], [3.01, 5.282, 22.725], [8.263, 1.144, 23.014], [4.766, 10.203, 24.538], [8.262, 10.204, 24.539], [1.266, 10.208, 24.544], [4.774, 5.267, 19.322], [7.788, 0.403, 13.808], [5.8, 1.258, 12.609], [2.931, 1.145, 18.904], [0.731, 10.794, 17.04], [6.181, 6.765, 18.666], [4.297, 10.14, 18.061], [8.568, 6.852, 14.898], [0.646, 8.341, 16.861], [3.316, 3.842, 18.774], [4.656, 3.874, 20.824], [2.808, 4.676, 14.427], [3.523, 3.208, 16.629], [2.609, 9.108, 18.334], [8.033, 0.955, 16.948], [9.386, 9.958, 11.841], [9.134, 8.422, 15.803], [3.689, 9.85, 14.71], [1.382, 7.104, 15.149], [10.567, 6.787, 18.454], [2.423, 0.48, 13.796], [7.133, 9.836, 15.717], [10.507, 2.038, 16.77]]}, "notes_on_the_results": {"known_limit": "Where our DFT code holds a lanthanide's 4f shell in the core, it uses pslibrary's PAW files with an added f projector. That projector was set by agreement with VASP, so a repeat in VASP isn't wholly independent. "}, "run_times": ["melt and quench of 2 cells with the learned potential PET-MAD, 64 runs (166 atoms): 2,149 to 7,914 s each on 4 vCPUs (AMD EPYC, Intel Xeon).", "r²SCAN relaxation in our DFT code, 128 runs (166 atoms): 129 to 959 s each on 16 vCPUs (AMD EPYC, Intel Xeon).", "HSE06 single point in our DFT code, 4 runs (166 atoms): 522 to 1,186 s each on 16 vCPUs (AMD EPYC, Intel Xeon)."]}